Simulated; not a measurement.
{"material": "amorphous Al₅₉Sr₃₁Si₁₀ oxide", "nominal_atomic_percent": {"Al": 24.63, "O": 58.25, "Si": 4.18, "Sr": 12.94}, "how_its_cells_were_made": "The learned potential PET-MAD-S 1.6 cooled 6 melts of about 97 atoms (starting temperature 3600 to 4000 K) at 79 to 87 K/ps, with its pressure corrected to DFT's, to 45% of their starting temperature, and then to 300 K in a few ps. VASP, in r²SCAN+rVV10 without spin, then relaxed each glass's atoms and volume at 0 K. Springs kept the hot anions from pairing. So fast a quench leaves more disorder than a real glass has, and the composition may really crystallise or unmix.", "cell": "Number 6 of 6. One cell's values scatter about the glass's.", "atoms_in_the_cell": {"Al": 24, "O": 57, "Si": 4, "Sr": 13}, "structure": {"method": "A learned potential's quench, last relaxed in r²SCAN+rVV10 by our DFT code.", "cubic_cell_side_angstrom": 11.127, "positions_angstrom": {"Al": [[7.31, 0.36, 7.16], [2.07, 2.99, 2.13], [3.07, 0.54, 0.49], [2.17, 9.11, 11.13], [8.76, 4.89, 5.2], [0.36, 2.72, 8.83], [7.96, 1.15, 1.47], [3.52, 2.41, 4.86], [3.07, 7.48, 9.45], [7.04, 7.35, 4.48], [4.56, 7.73, 4.16], [10.98, 7.99, 2.04], [0.19, 8.05, 8.53], [9.99, 3.19, 2.58], [10.56, 11.08, 7.21], [3.88, 10.75, 3.18], [1.86, 10.87, 5.39], [3.35, 3.18, 10.4], [6.27, 3.2, 5.98], [2.11, 8.34, 3.35], [8.7, 9.53, 8.97], [6.45, 10.16, 4.69], [6.07, 1.79, 3.34], [2.47, 8.31, 6.58]], "O": [[1.46, 5.18, 6.69], [2.93, 7.76, 4.99], [1.42, 8.71, 1.53], [1.39, 8.04, 9.84], [7.07, 0.5, 3.95], [9.37, 9.7, 10.62], [0.16, 10.62, 5.66], [8.43, 6.35, 4.29], [8.6, 1.58, 10.99], [5.02, 9.53, 3.82], [7.42, 10.75, 8.79], [3.77, 8.61, 10.55], [1.94, 10.75, 10.6], [3.36, 5.86, 10.02], [0.46, 7.71, 3.69], [0.5, 3.71, 2.26], [10.85, 6.3, 8.67], [3.93, 1.51, 10.44], [2.69, 10.04, 6.7], [7.72, 8.05, 0.71], [8.96, 0.23, 6.57], [7.45, 4.49, 6.28], [2.05, 3.14, 9.2], [8.22, 8.07, 8.15], [4.46, 3.24, 6.11], [3.47, 7.56, 7.79], [2.33, 10.14, 3.81], [5.63, 5.77, 0.47], [6.14, 10.47, 6.36], [10.04, 5.71, 6.21], [7.64, 10.57, 1.35], [2.85, 3.53, 3.65], [9.66, 3.87, 4.13], [6.48, 2.03, 1.67], [9.52, 1.49, 2.35], [9.12, 3.85, 1.18], [10.39, 9.6, 8.25], [10.7, 2.95, 10.43], [10.46, 6.56, 1.29], [4.39, 1.23, 3.75], [1.95, 1.36, 1.56], [3.5, 7.41, 2.69], [0.82, 7.94, 6.93], [4.84, 3.89, 9.75], [8.1, 3.89, 9.9], [5.98, 6.95, 3.13], [0.31, 1.08, 8.25], [5.74, 6.21, 8.91], [3.98, 10.56, 1.47], [2.92, 3.86, 0.84], [5.66, 7.4, 5.58], [10.61, 3.85, 7.88], [7.77, 8.98, 4.54], [6.23, 3.28, 4.19], [2.35, 1.39, 5.64], [6.65, 1.98, 7.22], [9.82, 9.33, 2.02]], "Si": [[9.11, 3.14, 10.84], [5.02, 5.49, 10.15], [8.6, 9.35, 0.89], [0.01, 5.29, 7.37]], "Sr": [[0.76, 5.25, 11.11], [0.83, 5.23, 4.3], [4.7, 4.91, 2.5], [3.72, 5.07, 7.44], [9.4, 11.0, 4.09], [8.08, 5.97, 1.7], [6.43, 1.95, 9.78], [5.84, 8.49, 7.76], [5.39, 8.46, 1.21], [9.91, 8.13, 5.66], [2.82, 0.79, 8.19], [8.12, 5.67, 8.36], [10.93, 0.46, 0.3]]}}, "density": {"method": "The volume that VASP's r²SCAN+rVV10 gave after the learned potential's quench.", "known_error": "It was 4% from the measured density (root mean square) in 45 oxide glasses and dense films.", "g_per_cm3": 3.39}, "thermal_conductivity": {"method": "Calculated by the harmonic theory of Allen and Feldman, in r²SCAN+rVV10 without spin, by our plane-wave PAW DFT code. That relaxed the cell's atoms again at its volume, to 0.003 eV/Å, and found its force constants by perturbation theory, at 500 eV and Γ. They were interpolated to 4×4×4 wavevectors, with the long-ranged forces of the Born charges. A mode's diffusivity sums its couplings to the others by the heat flux, and we gave that sum's delta function a Gaussian's standard deviation of 1.3 meV, which is four spacings of the lower half of the modes. The modes have Bose–Einstein statistics, and the structure is frozen at every temperature. Anharmonicity, the long free paths of sound waves, any electrons' heat and a film's interfaces are left out.", "known_error": "It usually reads low, and it failed its check on films. For about 55 bulk oxide glasses at room temperature, it gave a median 0.8 of the measured value, and 0.65 to 1.1 for eight in ten. About a quarter of those were measured as diffusivities, which we multiplied by our own heat capacities. For 19 oxide and nitride films the median was 0.8 too, but that range was 0.5 to 1.6, and it predicted the changes between one laboratory's films no better than assuming none. In–Zn and In–Ga–Zn oxides read 0.45 to 0.75, and no oxide of Hf or Zr could be checked. Other temperatures are nearly unchecked, and the cold values can be much lower still, as Si₃N₄'s was at 100 K.", "at_300_k_w_per_m_k": 0.754, "along_x_y_and_z_at_300_k_w_per_m_k": [0.802, 0.732, 0.727], "by_temperature_w_per_m_k": {"100 K": 0.382, "150 K": 0.528, "200 K": 0.629, "250 K": 0.701, "300 K": 0.754, "400 K": 0.823, "500 K": 0.863, "600 K": 0.887}}, "dielectric_response": {"method": "Perturbation theory in r²SCAN+rVV10 by our DFT code, on a shifted 2×2×2 mesh, with the ions' part from the harmonic modes at Γ. One soft mode can dominate that part in a cell.", "known_error": "These weren't themselves checked against measurements. In 356 oxide cells both constants were a median 2% above those of a method in VASP, whose static constant erred by about 25% against measured oxides. That one was 1.6 to 1.8 times too high for five of nine films with much La or Zr, and only 0.4 to 0.6 of the four highest measured constants, those of Nb₂O₅, SrTa₂O₆, LaLuO₃ and a bismuth borate.", "electronic_dielectric_constant": 2.7, "static_dielectric_constant": 10.1, "mean_born_charges_e": {"Al": 2.52, "O": -1.82, "Si": 2.93, "Sr": 2.42}}, "run_times": ["r²SCAN+rVV10 relaxation, perturbation theory with a field and Allen–Feldman sums in our DFT code (98 atoms): 467 s on 16 vCPUs (AMD EPYC)."]}